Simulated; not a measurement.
{"formula": "Ca4Ta2O9", "space_group": "P2_1/c", "property": "point defect", "of": {"defect": "Ta vacancy", "site": ["Ta", "4e", 0.174, 0.5079, 0.3358]}, "method": {"name": "HSE06 supercell at one k-point, with the atoms held where r²SCAN left them after a search in PBEsol, and corrected for its size", "program": "VASP 6.6.1, with our DFT code for the band gap and the permittivities, and pydefect 0.10.1 for the correction"}, "notes": ["Only the nearest neighbours are listed, so longer bonds may be left out.", "The remaining notes are on the crystal's structure and ground state.", "In a wide-gap oxide of Ti, V, Nb, Ta, Mo or W, the gap in r²SCAN is typically 0 to 15% below the measured edge of absorption, by our tests."], "caution": "Some of these results are doubtful; see the notes after them.", "structure": {"cell": {"a": 9.807, "b": 5.519, "c": 17.046, "beta": 124.04}, "sites": [["Ca", "2a", 0, 0, 0], ["Ca", "2d", 0.5, 0, 0.5], ["Ca", "4e", 0.0463, 0.0196, 0.395], ["Ca", "4e", 0.2855, 0.5033, 0.7709], ["Ca", "4e", 0.3773, 0.0183, 0.0715], ["Ta", "4e", 0.174, 0.5079, 0.3358], ["Ta", "4e", 0.3322, 0.5105, 0.1641], ["O", "4e", 0.0458, 0.699, 0.7498], ["O", "4e", 0.1226, 0.6154, 0.4238], ["O", "4e", 0.172, 0.1702, 0.5533], ["O", "4e", 0.1979, 0.7039, 0.6293], ["O", "4e", 0.2236, 0.0923, 0.735], ["O", "4e", 0.2638, 0.2103, 0.4038], ["O", "4e", 0.378, 0.6783, 0.3987], ["O", "4e", 0.4434, 0.6183, 0.1069], ["O", "4e", 0.48, 0.2089, 0.2176]], "relaxed_in": "r²SCAN", "starting_structure": "a calculated one from the Materials Project"}, "values": {"host_band_gap_eV": 5.58, "stable_charges": null, "transition_levels": [{"charges": "+3/+2", "above_valence_band_eV": 0.61, "below_conduction_band_eV": 4.97}, {"charges": "+2/0", "above_valence_band_eV": null, "below_conduction_band_eV": null}, {"charges": "0/-1", "above_valence_band_eV": 1.56, "below_conduction_band_eV": 4.02}, {"charges": "-1/-3", "above_valence_band_eV": 2.65, "below_conduction_band_eV": 2.93}, {"charges": "-3/-5", "above_valence_band_eV": 3.19, "below_conduction_band_eV": 2.38}]}, "ground_state": {"method": "r²SCAN", "program": "our DFT code", "energy_above_hull_meV_per_atom": 0, "magnetic_order": "none"}, "notes_on_the_results": {"notes": ["Charges from +3 to −5 were calculated, in a supercell of 120 atoms whose images lie 11.0 Å apart. There, at one mean-value k-point, away from Γ, VASP relaxed 90 defect structures with PBEsol, and then, with r²SCAN, the best at each charge that the defect held. A relaxation stops, often at its first step in the second functional, once it is predicted to gain under 4 meV more in the first or 8 meV in the second, and that gain is counted. One that runs out of steps may have up to 50 meV left. The size correction (after Kumagai and Oba) uses a static permittivity of 19 to 36 by axis. Of two sites it is on the one that is lowest at a charge of −5, by 0.11 eV in PBEsol. Its other charges were started only there, and on another site its levels may differ.", "VASP then ran HSE06 on nine of the defect's structures and on the perfect cell, with the atoms held. Those are the states that were stable in r²SCAN or might become so, and the hybrid hasn't tested any other charge. The valence-band top is the perfect cell's highest level, moved by r²SCAN's step from its k-point to the true top, and the gap of 5.6 eV is HSE06's by our DFT code. These values leave out spin–orbit coupling, which narrows the ground state's gap by 0.05 eV.", "The study in r²SCAN has these doubts. The closed shell at a charge of +1 came out unstable beside a stable open one, from whose structure it wasn't started. So a lower form or spin of it may have been missed, and its energy and levels aren't settled. The hybrid ran only on its structures, so a level beside a charge of +1 isn't settled here either.", "A hybrid can put a charge's structures and spins in another order than r²SCAN does, and tends to favour bonds between anions. So any other one that r²SCAN had relaxed was to be repeated too, if by r²SCAN's differences of energy it would come within 0.2 eV of being stable in HSE06, or within 0.8 eV where it has more such bonds than r²SCAN's choice. That added three runs, at a charge of +3 and +1. For the charge of +3, a state with one more such bond and no unpaired electron lies 0.09 eV below the first one that HSE06 ran, and takes its place. r²SCAN had put it 0.28 eV above its own choice. For the charge of +1, a state with one more such bond lies 0.04 eV below the first one that HSE06 ran, and takes its place. r²SCAN had put it 0.07 eV above its own choice.", "As the Fermi level rises through the gap, the defect's charge seems to go from +3 to +2, then 0, then −1, then −3, then −5. (+3/+2) lies 0.61 eV above the valence-band top and 4.97 eV below the conduction-band bottom. (+2/0) isn't settled, and came out 1.43 eV above the valence-band top and 4.15 eV below the conduction-band bottom. It takes more than one electron at once (negative U), and there the charge +1 lies 0.61 eV higher. (0/−1) lies 1.56 eV above the valence-band top and 4.02 eV below the conduction-band bottom. (−1/−3) lies 2.65 eV above the valence-band top and 2.93 eV below the conduction-band bottom. It takes more than one electron at once (negative U), and there the charge −2 lies 0.52 eV higher. (−3/−5) lies 3.19 eV above the valence-band top and 2.38 eV below the conduction-band bottom. It takes more than one electron at once (negative U), and there the charge −4 lies 0.57 eV higher.", "Counting from the valence-band top, the study from r²SCAN's energies, in the same gap, has (+3/+2) at 0.72 eV; (+2/0) at 1.32 eV; (0/−1) at 1.59 eV; (−1/−3) at 2.52 eV; (−3/−5) at 3.07 eV. Not all of that study's levels are settled.", "At a charge of −5, one Ca atom nearby moves 1.1 Å towards the site, and then has 5 O at 2.15 to 2.59 Å, while one other Ca atom moves 0.6 Å towards the site. At a charge of −3, one Ca atom nearby moves 1.6 Å towards the site, and then has 5 O at 2.21 to 2.55 Å, and two O have formed a bond of 1.49 Å. At a charge of −1, one O atom nearby moves 1.5 Å, and then has 2 O at 1.46 Å. At a charge of 0, with one unpaired electron and 96% of the atoms' spin on three O, one O atom nearby moves 1.6 Å, and then has 2 O at 1.36 Å. At a charge of +2, with one unpaired electron and 74% of the atoms' spin on two O, one O atom nearby moves 1.8 Å, and then has 1 O at 1.50 Å, while one other O atom moves 1.8 Å towards the site, and 5 atoms have between them formed 3 O–O bonds of 1.37 to 1.50 Å. At a charge of +3, one O atom nearby moves 1.9 Å, into the empty site, and then has 2 O at 1.45 Å, while one other O atom moves 1.1 Å, and 6 atoms have between them formed 4 O–O bonds of 1.44 to 1.49 Å.", "At a charge of +2, HSE06 leaves a force of 1.6 eV/Å, net of any in the perfect cell, on an atom, so that state might gain up to some tenths of an eV by relaxing.", "At a charge of −3 or above, the vacancy's holes can bond the anions around it in many ways. So further starting structures brought those anions together, or moved one towards the empty site. The most promising new structures, if any, were also relaxed in r²SCAN, and count where it finds them clearly lower. A still lower one isn't ruled out. At a charge of −5 the correction for the cell's size is 2.3 eV. It takes the charge as a point, and hasn't been tested here at so high a charge, so what rests on that state is less sure than usual.", "In the study in r²SCAN, the last hole at a charge of +3 is bound hardly more deeply, if at all, than one that traps itself in the perfect crystal, which gains 1.06 eV with its self-interaction avoided. So it may belong or pass to the host, and that charge may not be stable. In such a compound of Ta, HSE06's gap may be too wide as well as too narrow, and the levels' depths err with it."], "on_the_method": {"known_error": "This sort of defect wasn't checked systematically, but donors' levels deeper than 0.1 eV were 0.3 eV from measured ones on average, and anion vacancies' 0.5 eV."}}, "run_times": {"this_property": ["Our DFT code, r²SCAN single point (60 atoms, 16 k-points): 13 s on 16 vCPUs (AMD EPYC).", "Our DFT code, HSE06 single point with band energies (60 atoms, 8 k-points, bands at 3 k-points): 5.3 min on 32 vCPUs (AMD EPYC).", "Our DFT code, r²SCAN single point with band energies (60 atoms, 30 k-points, bands at 4 k-points): 22 s on 16 vCPUs (AMD EPYC).", "Our DFT code, r²SCAN DFPT Γ-point phonons, permittivity and Born charges with their ground state (60 atoms, 16 k-points, further k-points of its own for the field's response): 6.3 min on 16 vCPUs (AMD EPYC).", "pydefect, finite-size charge corrections, 111 runs: 2 to 5 s each on 4 vCPUs, summing to 4.7 min.", "Its runs, timed or not, include those on the perfect crystal, and the semilocal search for the defect's structures."]}}